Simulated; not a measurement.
{"formula": "SrRhSb2", "space_group": "Cmcm", "property": "optical response and colour of a metal", "method": {"name": "r²SCAN+rVV10", "program": "dft", "known_error": "In our tests on 21 metals, its reflectance near 633 nm missed the measured one by 4 percentage points in the median, but by 19 to 28 in copper, TiN and AuAl₂, and in an earlier test by 38 in VN."}, "notes": ["The spectrum is that of independent particles, without local fields or spin–orbit coupling. The free electrons' damping isn't calculated, but taken as 0.1 eV. The transitions between bands are smeared by 0.1 eV, and their lifetimes, which would smooth peaks and dips, are left out.", "A reflectance is a flat surface's at normal incidence, and the colour is that of its mirror reflection in daylight. They and ε are means over polarisations. The film is free-standing and has that mean ε, and the sunlight is AM1.5G. The sphere is far smaller than the wavelength, and a value for a range is a mean over photon energy.", "The lowest plasmon is taken as the first energy at which ε₁ rises through zero with an ε₂ under 2, or under 5 if that zero is sharp. The strongest peak of energy loss can lie far higher. Over 8 eV ε₁ often grazes zero, so the plasmon can be many eV wide, and another zero could have counted. Its energy hasn't been tested against measurement."], "values": {"unscreened_plasma_energy_of_free_electrons_eV": 3.67, "least_unscreened_plasma_energy_over_polarisations_eV": 2.41, "polarisation_of_plasmon_and_onset": "along a", "lowest_plasmon_eV": 14.02, "interband_onset_eV": null, "reflectance_percent": {"450 nm": 41, "550 nm": 45, "633 nm": 48, "650 nm": 48}, "permittivity_at_633_nm": {"ε1": -0.66, "ε2": 15}, "interband_ε2": {"0.5 eV": 61, "0.75 eV": 36, "1 eV": 24, "1.25 eV": 15, "1.5 eV": 14, "2 eV": 14, "3 eV": 7.8, "5 eV": 8.4}, "plasmonic_quality_−ε1/ε2_at_633_nm": 0.04, "colour_CIELAB": {"L*": 73, "a*": 0, "b*": 5, "C*": 5}, "sunlight_absorbed_by_an_opaque_piece_percent": 46, "daylight_through_a_10_nm_film_percent": 34, "width_of_hyperbolic_range_eV": 0.0, "absorption_of_a_small_sphere_in_water_um2_per_um3": {"400 to 700 nm": 21, "700 to 1350 nm": 9.2}, "mean_interband_ε2_from_800_to_2500_nm": 27}, "structure": {"cell": {"a": 4.651, "b": 18.318, "c": 4.812}, "sites": [["Sr", "4c", 0, 0.108, 0.25], ["Rh", "4c", 0, 0.3142, 0.25], ["Sb", "4c", 0, 0.4544, 0.25], ["Sb", "4c", 0, 0.7471, 0.25]], "relaxed_in": "r²SCAN+rVV10", "starting_structure": "a calculated one from the Alexandria database"}, "ground_state": {"method": "r²SCAN+rVV10", "program": "dft", "energy_above_hull_meV_per_atom": 44, "magnetic_order": "none"}, "notes_on_the_results": {"notes": ["The free electrons' plasma energy is 3.67 eV (4.5 along a, 2.4 along b and 3.7 along c). The plasmon is given for light polarised along a, where the crystal conducts best. That polarisation's ε₁ first rises through zero at 1.78 eV, but with an ε₂ of 6.5 that is too damped to count as a plasmon. The lowest zero that is sharp, or has little loss, is the plasmon at 14.02 eV.", "Up to 8 eV, the mean ε₂ of the transitions between bands has a local peak of 8.7 at 5.2 eV. For light polarised along a, the ε₂ of the transitions between bands is already over 1 at 0.3 eV, the lowest energy that is looked at, so no onset is given. A clear window, in which it stays under 1 just above the plasmon, is looked for only where the plasmon lies under 5 eV.", "At 633 nm, by axis, ε is 0.53 + 6.7i along a, 1.2 + 23i along b and −3.7 + 15i along c. Depending on the polarisation, it reflects 34% along a, 55% along b and 54% along c, a contrast of 21 points.", "The absorption of a small sphere of it in water has no strong, clear peak between 0.5 and 5 eV, but rises to 51 μm² per μm³ by 5 eV. The sphere's plasmon needs ε₁ near −3.5 and a small ε₂.", "From 0.68 eV to 3.70 eV, ε₁ is negative for one polarisation and positive for another, and that is the widest of several such stretches. But to count as hyperbolic it has to be larger in size than ε₂ in both, and no such range is 0.05 eV wide. Within that stretch it comes nearest at 2.60 eV, where ε is 3.2 + 5.3i along a, −2.9 + 15i along b and −3.8 + 9.5i along c."]}, "run_times": {"this_property": ["r²SCAN+rVV10 single point with independent-particle optics (8 atoms, 320 k-points, 160-point k-mesh for the optics, 136 bands, k·p interpolation between the k-points): 98 s on 4 vCPUs (AMD EPYC)."]}}